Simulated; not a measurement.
{"formula": "Ta3GeB", "space_group": "Cmcm", "property": "electric field gradients and quadrupole couplings", "method": {"name": "r²SCAN", "program": "dft", "known_error": "In our tests on 74 crystals, 83 quadrupole couplings of various elements lay typically 10% from the measured ones, and within 25% four times in five, though small ones can be far off."}, "notes": ["The gradients are for atoms at rest. Vzz is the tensor's principal value of largest size. A coupling is the size of eQVzz/h, for the isotope's tabulated quadrupole moment Q (Stone, IAEA, INDC(NDS)-0833, 2021). A site's number counts its element's sites in the structure's order.", "Spin–orbit coupling is left out, which can move the gradients at and beside Ta. In our tests it moved some heavy elements' by next to nothing, and Bi's in Bi₂Se₃ by over half."], "caution": "Some of these results are doubtful; see the notes after them.", "values": {"sites": {"Ta1": {"Vzz_1e21_V_per_m2": -38.3, "asymmetry": 0.5, "isotope": "181Ta", "quadrupole_coupling_size_MHz": 2939, "highest_NQR_line_MHz": 614}, "Ta2": {"Vzz_1e21_V_per_m2": 13.4, "asymmetry": 0.36, "isotope": "181Ta", "quadrupole_coupling_size_MHz": 1027, "highest_NQR_line_MHz": 217}, "Ge": {"Vzz_1e21_V_per_m2": -2.41, "asymmetry": 0.47, "isotope": "73Ge", "quadrupole_coupling_size_MHz": 11.4, "highest_NQR_line_MHz": 1.87}, "B": {"Vzz_1e21_V_per_m2": -0.34, "asymmetry": 0.12, "Vzz_axis": "along c", "isotope": "11B", "quadrupole_coupling_size_MHz": 0.336, "highest_NQR_line_MHz": 0.168}}}, "structure": {"cell": {"a": 3.398, "b": 10.415, "c": 8.471}, "sites": [["Ta", "4c", 0, 0.0518, 0.25], ["Ta", "8f", 0, 0.363, 0.0575], ["Ge", "4c", 0, 0.7442, 0.25], ["B", "4a", 0, 0, 0]], "relaxed_in": "r²SCAN", "starting_structure": "a calculated one from the Open Quantum Materials Database"}, "ground_state": {"method": "r²SCAN", "program": "dft", "energy_above_hull_meV_per_atom": 61, "magnetic_order": "none"}, "notes_on_the_results": {"notes": ["Among the atoms of B, Vzz lies along 2 different directions.", "By Löwdin's projections, B's p orbital along the axis of Vzz holds 0.95 electrons, and the two across it 0.92 each on average. These counts move charge from anions to cations, so they compare only between sites with like neighbours, and to about 0.03 electron. In our tests an imbalance of under 0.2 electron followed the gradient poorly.", "At Ta1, Ta2 and Ge, a coarser mesh of k-points may change the gradient by up to a quarter, or by 0.04 × 10²¹ V/m² where it is small.", "The remaining notes are on the crystal's structure and ground state.", "Spin–orbit coupling takes the ground state's density of states at the Fermi level from 0.26 to 0.19 per eV per atom."]}, "run_times": {"this_property": ["r²SCAN single point with electric field gradients, 2 runs (10 atoms): 12 s (1,280 k-points) and 23 s (2,688 k-points) on 16 vCPUs.", "r²SCAN single point (10 atoms, 576 k-points): 26 s on 4 vCPUs (AMD EPYC).", "Together these used 11 vCPU-minutes."]}}